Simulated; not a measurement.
{"series": "H replaced by I (1/2 for each (1×1) cell), on H-ended (100) faces of the class: group IV", "what_changes": "the material, and with it the slab's cell and thickness", "about": "These values are gathered from the members' own records, and the series may have further members that aren't given here. A pair of members is compared in the methods that have both. The methods disagree on it if two put it in opposite orders, each by more than any stated margin, and it's otherwise too close to tell if one is within that margin. Signs are counted likewise. A percentage is null where the mean size is within the margin. Agreement between methods doesn't show that they're right.", "quantities": [{"quantity": "the mean energy of H(surface) + HI(g) → I(surface) + H₂(g), in eV", "methods_and_checks": ["r²SCAN+rVV10, on the lowest structures that a search on learned potentials and DFT's relaxations found. A mean or a change counts from the starting surface. RPBE, rev-vdW-DF2 and HSE06 are single points on the r²SCAN+rVV10 structures and lattice, and of those only rev-vdW-DF2 has dispersion. The cell keeps the untreated lattice, so a modified layer can be strained. Energies have no zero-point, thermal or spin–orbit terms, and none is a barrier. Against measurements, r²SCAN+rVV10 overbound atoms on metals by a mean 12% of their bonds (28% for halogens), where RPBE erred by 5%, and its shifts of levels were off by 38%. Both missed our marks. No binding energy was checked on a semiconductor."], "members": [{"member": "Ge(100)-(2×1), with one H on each dimer atom, at 3.1 per nm²", "note": "The added atoms lie on the surface, and break none of its back bonds.", "r²SCAN+rVV10": -1.02, "RPBE": -0.76, "rev-vdW-DF2": -1.03, "HSE06": -0.77}, {"member": "Si(100)-(2×1), with one H on each dimer atom, at 3.4 per nm²", "note": "The added atoms lie on the surface, and break none of its back bonds.", "r²SCAN+rVV10": -0.97, "RPBE": -0.66, "rev-vdW-DF2": -0.96, "HSE06": -0.71}, {"member": "Si₀.₅Ge₀.₅(100)-(2×1), with one H on each dimer atom, at 3.3 per nm²", "note": "The added atoms lie on the surface, and break none of its back bonds.", "r²SCAN+rVV10": -0.99, "RPBE": -0.73, "rev-vdW-DF2": -1.01, "HSE06": -0.75}, {"member": "diamond(100)-(2×1), with one H on each dimer atom, at 7.9 per nm²", "note": "The added atoms lie on the surface, and break none of its back bonds.", "r²SCAN+rVV10": 1.12, "RPBE": 1.74, "rev-vdW-DF2": 1.05, "HSE06": 1.53}], "agreement": {"margin": 0.03, "all methods": {"on_each_member's_sign": {"agree": 4, "disagree": 0}, "on_each_pair's_order": {"agree": 4, "disagree": 0, "too_close_to_tell": 2}}, "RPBE against r²SCAN+rVV10": {"on_each_member's_sign": {"agree": 4, "disagree": 0}, "on_each_pair's_order": {"agree": 4, "disagree": 0, "too_close_to_tell": 2}, "mean_difference": 0.362, "mean_absolute_difference_as_percent_of_the_mean_size": 35.4, "mean_absolute_difference_in_changes_between_members_as_percent_of_their_mean_size": 17.5}, "rev-vdW-DF2 against r²SCAN+rVV10": {"on_each_member's_sign": {"agree": 4, "disagree": 0}, "on_each_pair's_order": {"agree": 4, "disagree": 0, "too_close_to_tell": 2}, "mean_difference": -0.0225, "mean_absolute_difference_as_percent_of_the_mean_size": 2.7, "mean_absolute_difference_in_changes_between_members_as_percent_of_their_mean_size": 3.9}, "HSE06 against r²SCAN+rVV10": {"on_each_member's_sign": {"agree": 4, "disagree": 0}, "on_each_pair's_order": {"agree": 4, "disagree": 0, "too_close_to_tell": 2}, "mean_difference": 0.29, "mean_absolute_difference_as_percent_of_the_mean_size": 28.3, "mean_absolute_difference_in_changes_between_members_as_percent_of_their_mean_size": 8.1}}}, {"quantity": "the rise of the vacuum level over the slab's inside, in eV", "methods_and_checks": ["r²SCAN+rVV10, on the lowest structures that a search on learned potentials and DFT's relaxations found. A mean or a change counts from the starting surface. RPBE, rev-vdW-DF2 and HSE06 are single points on the r²SCAN+rVV10 structures and lattice, and of those only rev-vdW-DF2 has dispersion. The cell keeps the untreated lattice, so a modified layer can be strained. Energies have no zero-point, thermal or spin–orbit terms, and none is a barrier. Against measurements, r²SCAN+rVV10 overbound atoms on metals by a mean 12% of their bonds (28% for halogens), where RPBE erred by 5%, and its shifts of levels were off by 38%. Both missed our marks. No binding energy was checked on a semiconductor."], "members": [{"member": "Ge(100)-(2×1), with one H on each dimer atom, at 3.1 per nm²", "r²SCAN+rVV10": 0.75, "RPBE": 0.7, "rev-vdW-DF2": 0.68, "HSE06": 0.8}, {"member": "Si(100)-(2×1), with one H on each dimer atom, at 3.4 per nm²", "r²SCAN+rVV10": 0.52, "RPBE": 0.47, "rev-vdW-DF2": 0.47, "HSE06": 0.57}, {"member": "Si₀.₅Ge₀.₅(100)-(2×1), with one H on each dimer atom, at 3.3 per nm²", "r²SCAN+rVV10": 0.8, "RPBE": 0.75, "rev-vdW-DF2": 0.73, "HSE06": 0.84}, {"member": "diamond(100)-(2×1), with one H on each dimer atom, at 7.9 per nm²", "r²SCAN+rVV10": 1.72, "RPBE": 1.6, "rev-vdW-DF2": 1.55, "HSE06": 1.7}], "agreement": {"margin": 0.03, "all methods": {"on_each_member's_sign": {"agree": 4, "disagree": 0}, "on_each_pair's_order": {"agree": 6, "disagree": 0}}, "RPBE against r²SCAN+rVV10": {"on_each_member's_sign": {"agree": 4, "disagree": 0}, "on_each_pair's_order": {"agree": 6, "disagree": 0}, "mean_difference": -0.0675, "mean_absolute_difference_as_percent_of_the_mean_size": 7.1, "mean_absolute_difference_in_changes_between_members_as_percent_of_their_mean_size": 5.8}, "rev-vdW-DF2 against r²SCAN+rVV10": {"on_each_member's_sign": {"agree": 4, "disagree": 0}, "on_each_pair's_order": {"agree": 6, "disagree": 0}, "mean_difference": -0.09, "mean_absolute_difference_as_percent_of_the_mean_size": 9.5, "mean_absolute_difference_in_changes_between_members_as_percent_of_their_mean_size": 9.9}, "HSE06 against r²SCAN+rVV10": {"on_each_member's_sign": {"agree": 4, "disagree": 0}, "on_each_pair's_order": {"agree": 6, "disagree": 0}, "mean_difference": 0.03, "mean_absolute_difference_as_percent_of_the_mean_size": 4.2, "mean_absolute_difference_in_changes_between_members_as_percent_of_their_mean_size": 6.0}}}]}